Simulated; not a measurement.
{"formula": "ReB2", "space_group": "P6_3/mmc", "property": "relaxed structure and ground state", "method": {"name": "r²SCAN", "program": "dft", "spin_orbit_shift_from": {"band gap": "r²SCAN+SOC", "formation energy": "r²SCAN+SOC"}, "in_general": "The crystal is relaxed with density functional theory in a plane-wave PAW code, using r²SCAN, a meta-GGA functional, with spin. DFT starts from a learned potential's guess (PET-MAD or PET-OMat) where that lies near the starting structure, and from the starting structure too where the guess goes far. A few collinear magnetic orders are tried wherever a moment survives, and the relaxation keeps the starting symmetry unless such an order lowers it. All this is at 0 K, for perfectly ordered crystals, without zero-point energy, spin–orbit coupling, a Hubbard U or long-range dispersion forces."}, "structure": {"cell": {"a": 2.903, "c": 7.461}, "sites": [["Re", "2c", "1/3", "2/3", 0.25], ["B", "4f", "1/3", "2/3", 0.5481]], "relaxed_in": "r²SCAN", "starting_structure": "a measured one from the Crystallography Open Database", "before_relaxation": {"space_group": "P6_3/mmc", "cell": {"a": 2.9, "c": 7.478}, "sites": [["Re", "2c", "1/3", "2/3", 0.25], ["B", "4f", "1/3", "2/3", 0.548]]}}, "values": {"volume_Å3_per_atom": 9.07, "density_g_per_cm3": 12.68, "formation_energy_eV_per_atom": -0.459, "cohesive_energy_eV_per_atom": 7.1, "band_gap_eV": 0.0, "formation_energy_with_spin_orbit_eV_per_atom": -0.433, "band_gap_with_spin_orbit_eV": 0.0, "magnetic_order": "none"}, "measured": ["Measured at an unlisted temperature: a = 2.900 Å and c = 7.478 Å (Acta Crystallographica, 1962; COD 2310090). The relaxed volume is the same. In the measured cell, the relaxed fractional coordinates put every atom within 0.01 Å of its measured place."], "notes_on_the_results": {"notes": ["Relaxed ReB₂: space group P6_3/mmc, 6 atoms in the primitive cell, 9.07 Å³ per atom, 12.68 g/cm³", "Neighbours: Re has 8 B (2 at 2.22 and 6 at 2.25 Å) and 6 Re at 2.90 Å. B has 3 B at 1.82 Å and 4 Re (1 at 2.22 and 3 at 2.25 Å).", "Formation energy: −0.459 eV per atom, from hcp Re (space group P6_3/mmc) and α-rhombohedral B (space group R-3m).", "Magnetism: no moments. No lower state came from starting with parallel spins.", "Band gap (r²SCAN): none, so it is a metal. The density of states at the Fermi level, averaged over about 0.1 eV, is 0.20 per eV per atom.", "In r²SCAN it is a metal with spin–orbit coupling and without it. The coupling hardly changes the density of states at the Fermi level.", "In r²SCAN the coupling raises the formation energy by 0.026 eV per atom, to −0.433."]}, "run_times": {"this_calculation": ["r²SCAN single point, 5 runs (6 atoms): from 4 s (720 k-points, light settings) to 9 s (720 k-points, spin-polarised, light settings) on 4 vCPUs (AMD EPYC), summing to 34 s.", "r²SCAN relaxation, 2 runs (6 atoms): 12 s (2,023 k-points, 4 steps) and 16 s (845 k-points, 5 steps) on 4 vCPUs (AMD EPYC).", "r²SCAN single point with band energies (6 atoms, 1,176 k-points, bands at 304 k-points): 6 s on 4 vCPUs (AMD EPYC).", "r²SCAN single point with density of states (6 atoms, 400 k-points, 3,200-point k-mesh for the density of states): 3 s on 4 vCPUs (AMD EPYC).", "r²SCAN+SOC single point with density of states (6 atoms, 400 k-points, 3,200-point k-mesh for the density of states): 14 s on 16 vCPUs (AMD EPYC).", "Together these used 8.5 vCPU-minutes."]}}